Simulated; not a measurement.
{"formula": "RuO2", "space_group": "P4_2/mnm", "property": "a calculation that gave no result", "of": {"calculation": "a search for hops in a learned potential", "settings": {"ion": "O", "by": "interstitial"}}, "method": {"name": "a search for hops in a learned potential, for the crystal as relaxed in r²SCAN", "program": "UPET 0.3.1, and the DFT code"}, "notes": ["The remaining notes are on the crystal's structure and ground state.", "Without a U, r²SCAN can turn an insulating oxide or halide with moments into a metal.", "r²SCAN can give a metal moments that are too large, or that the real one lacks, and can choose the wrong order."], "caution": "The crystal's structure or ground state is in some doubt; see the notes after the results.", "structure": {"cell": {"a": 4.497, "c": 3.11}, "sites": [["Ru", "2a", 0, 0, 0], ["O", "4f", 0.3045, 0.3045, 0]], "relaxed_in": "r²SCAN", "starting_structure": "a measured one from the Crystallography Open Database"}, "ground_state": {"method": "r²SCAN", "program": "dft", "energy_above_hull_meV_per_atom": 0, "magnetic_order": "antiferromagnetic"}, "notes_on_the_results": {"notes": ["No barrier is given for interstitial O, since the search in the learned potential failed to reach the saddle of a hop that may decide the barrier. So DFT had no sound path to calculate. The search ran in the learned potential PET-OMat, in a supercell of 48 atoms that repeats every 8.9 Å, with the crystal's lattice held. The interstitial and its saddles were then relaxed again in a cell of 288 atoms (15.3 Å), whose energies are given. The interstitial can rest in several forms. The lowest turned up only along one of the paths, and is at (0.08, 0.41, 0.28), with 2 Ru at 1.93 to 1.96 Å and 3 O at 2.04 to 2.18 Å. Form A, which is 0.04 eV lower, is at (0.20, 0.37, 0.15), with 2 Ru at 1.94 to 2.07 Å and 1 O at 1.42 Å. Energies are counted from the interstitial's lowest form. The lowest hops are one of 0.73 Å, with its saddle at 0.24 eV; another of 0.73 Å, at 0.49 eV (0.65 in the smaller cell); one of 2.78 Å, at 0.50 eV (0.67 in the smaller cell); one of 2.71 Å, at 1.05 eV; another of 2.71 Å, at 1.05 eV. Of 33 candidate hops, 6 were followed to a saddle. As the potential relaxes them, without DFT, the hops that it followed to a saddle cross the crystal in all three directions at 0.50 eV, which fails a check and may be far off. That figure doesn't count as a value. Halfway along, and roughly relaxed by the potential in the smaller cell, one hop whose saddle wasn't reached lies at 0.16 eV. The search broke down there, so that is no result. Every barrier, place, length and energy here, but the perfect crystal's, comes from structures that the learned potential relaxed and DFT didn't. Fixed settings of the search for hops, unless a run says otherwise: BFGS relaxes the defect's forms to 0.015 eV/Å or for 150 steps, whichever comes first. A band starts with 5 to 9 images between its ends, and has springs of 1 eV/Å² and the improved tangent. FIRE moves it to 0.3 eV/Å or for 25 steps, and then, with its top image climbing and looser limits for the others, to 0.04 eV/Å or for 80 steps. A band that passes a resting place is split there. A top image that hasn't settled is then moved on its own, by BFGS. A hop is given up if its ends relax to other places, if over 0.12 eV/Å is left on its top image, or if an atom jumps over 2.2 Å between images. In a larger cell BFGS relaxes each form and saddle to 0.01 eV/Å or for 110 steps, with a saddle kept from moving along its band. Any band still running 120 minutes into the search is stopped, and so is any relaxation at 180 minutes. Within one search, any second potential only recalculates the energies, with no atom moved, and its figures aren't given here.", "The remaining notes are on the crystal's structure and ground state.", "The ground state leaves out spin–orbit coupling, which is strong on Ru, and can change or remove the moments, and with them the order and any gap."]}, "run_times": {"this_calculation": ["The learned potential PET-OMat, relaxations and nudged elastic bands for an interstitial's hops (49 atoms, at least 6 paths, minima and saddles relaxed again with 289 atoms): 21 min on 16 vCPUs (Intel Xeon)."]}}